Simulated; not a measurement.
{"formula": "Rb4AuO", "space_group": "Cmcm", "property": "Bader charges", "method": {"name": "r²SCAN+rVV10, with Bader's analysis of the density", "program": "our DFT code", "known_error": "In our tests on over 100 crystals, our DFT code's and VASP's mean charges of an element differed by 0.01 e in the median, and by about 0.3 e at most, in perchlorates, where our DFT code's match a calculation with all the electrons."}, "notes": ["Sites are numbered by element in the order of the structure's list, and are given only where an element's atoms differ by 0.05 e or more.", "A Bader charge is not an oxidation state: in a salt it's usually smaller, and in an alloy it also counts how the atoms share the space.", "Our own script averages the atoms' charges, and gives any maximum of the density on a bond between two like atoms of a non-metal or metalloid to those atoms.", "Electrons between the atoms, as in an electride, count as an atom's unless the density has a maximum there.", "The values leave out spin–orbit coupling."], "values": {"mean_charges_e": {"Rb": 0.62, "Au": -0.99, "O": -1.49}, "charges_of_unlike_sites_e": {"Rb1": 0.75, "Rb2": 0.74, "Rb3": 0.5}, "mean_basin_volumes_Å3": {"Rb": 41.9, "Au": 56.3, "O": 20.7}}, "structure": {"cell": {"a": 5.386, "b": 23.783, "c": 7.639}, "sites": [["Rb", "4a", 0, 0, 0], ["Rb", "4c", 0, 0.4269, 0.25], ["Rb", "8f", 0, 0.1603, 0.0053], ["Au", "4c", 0, 0.5773, 0.25], ["O", "4c", 0, 0.9118, 0.25]], "relaxed_in": "r²SCAN+rVV10", "starting_structure": "a calculated one from the Alexandria database"}, "ground_state": {"method": "r²SCAN+rVV10", "program": "our DFT code", "energy_above_hull_meV_per_atom": 18, "magnetic_order": "none"}, "notes_on_the_results": {"notes": ["The remaining notes are on the crystal's structure and ground state.", "The crystal's relaxation began in space group Cmc2_1 with 12 atoms in the primitive cell, and ended within 0.03 Å of the higher symmetry of space group Cmcm."]}, "run_times": {"this_property": ["Our DFT code, r²SCAN+rVV10 single point with Bader charges (12 atoms, 216 k-points): 16 s on 16 vCPUs (AMD EPYC)."]}}